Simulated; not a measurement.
{"formula": "Cd4Te3S", "space_group": "Pmm2", "property": "piezoelectric response", "method": {"name": "r²SCAN+rVV10, from the Berry phases and stresses of strained cells, the Born charges and the vibrations at Γ, at 0 K, with the response to a field in r²SCAN", "program": "dft", "known_error": "In our tests of r²SCAN on three crystals like wurtzite, d₃₃ was 2 to 20% from the measured one, and a soft crystal's coefficients, or those whose electrons' and atoms' parts largely cancel, can be much further off."}, "notes": ["The coefficients are the independent ones of one domain, in Voigt's notation, with x along a and y in the plane of a and b. e is for a held strain, and d for a free crystal.", "The values leave out spin–orbit coupling.", "The remaining notes are on the crystal's structure and ground state.", "Without spin–orbit coupling, a narrow gap in r²SCAN+rVV10 of a compound of Sb, Te, Hg or Tl can be too wide as well as too narrow.", "With spin–orbit coupling a gap in r²SCAN+rVV10 is usually too narrow, so it needn't be nearer the real one than the gap without."], "caution": "Some of these results are doubtful; see the notes after them.", "values": {"largest_longitudinal_e_C_per_m2": 0.16, "largest_longitudinal_d_pC_per_N": 3.9, "largest_shear_d_pC_per_N": 7.1, "size_of_hydrostatic_d_pC_per_N": 0.2, "largest_longitudinal_g_mV_m_per_N": 42.0, "largest_thickness_coupling_k2_percent": 0.4, "largest_shear_thickness_coupling_k2_percent": 1.1, "largest_clamped_film_e31f_C_per_m2": 0.16, "largest_harvesting_figure_GPa": 0.3, "e_C_per_m2": {"e15": 0.14, "e24": -0.14, "e31": 0.12, "e32": -0.13, "e33": -0.02}, "d_pC_per_N": {"d15": 6.9, "d24": -7.1, "d31": 3.4, "d32": -2.5, "d33": -1.0}, "elastic_constants_GPa": {"C11": 70.4, "C12": 28.6, "C13": 40.8, "C22": 71.9, "C23": 41.1, "C33": 55.6, "C44": 19.8, "C55": 19.7, "C66": 8.4}}, "structure": {"cell": {"a": 4.493, "b": 9.017, "c": 6.305}, "sites": [["Cd", "1a", 0, 0, 0], ["Cd", "1b", 0, 0.5, 0.0561], ["Cd", "2h", 0.5, 0.2697, 0.4989], ["Te", "1c", 0.5, 0, 0.2673], ["Te", "2g", 0, 0.2628, 0.7653], ["S", "1d", 0.5, 0.5, 0.2623]], "relaxed_in": "r²SCAN+rVV10", "starting_structure": "a calculated one, made by putting other elements into a structure from the Materials Project or the Crystallography Open Database and relaxing it with the learned potential PET-OMat"}, "ground_state": {"method": "r²SCAN+rVV10", "program": "dft", "energy_above_hull_meV_per_atom": 21, "magnetic_order": "none"}, "notes_on_the_results": {"notes": ["The longitudinal e is largest in size along (x, y, z) = (0.00, 0.80, 0.59), at −0.16 C/m². Of that, +0.71 comes from the electrons with the atoms held, and −0.87 from the atoms' shifts.", "A plate's most nearly longitudinal thickness vibration has a coupling k² of up to 0.4%, with the plate's normal along (x, y, z) = (0.00, 0.79, 0.61). Along it, the static permittivity with the cell held is 10.5, and the stiffness against stretching is 74 GPa. A shear thickness vibration's k² is up to 1.1%, with the normal along b. Its motion is along (x, y, z) = (0.00, 0.00, 1.00), with an e of 0.14 C/m² in size and a stiffness at zero field of 19.8 GPa. The static permittivity along that normal is 10.6.", "In a film that its substrate holds in the plane, the transverse coefficient e₃₁,f, which is the charge on its faces for a stretch in the plane, is up to 0.16 C/m² in size, with the film's normal along (x, y, z) = (0.81, 0.00, 0.58). With that normal, e₃₁,f is −0.16 C/m² for a stretch along (x, y, z) = (−0.58, 0.00, 0.81), against −0.14 for one across that. Of the −0.16, +0.67 comes from the electrons with the atoms held, and −0.83 from the atoms' shifts, to which the vibration at 143 cm⁻¹ (51% Cd and 49% Te, by kinetic energy) gives −0.54. The harvesting figure e₃₁,f²/ε is up to 0.3 GPa, with the normal along (x, y, z) = (0.81, 0.00, 0.58), where the film's relative permittivity is 10.4.", "In size, the largest longitudinal d is 3.9 pC/N, along (x, y, z) = (0.00, 0.79, 0.61). The largest voltage coefficient g of a plate with electrodes on its faces, which is d over the free crystal's permittivity, both along its normal, is 42.0 mV m/N, along (x, y, z) = (0.00, 0.79, 0.61). The largest shear coefficient of any cut is 7.1 pC/N in size, with the field along b, and the shear in a plane that contains the field. The hydrostatic coefficient, which is the polarisation that an equal pressure on all sides gives, is 0.2 pC/N in size. For a field along the polar axis, in whichever sense gives the larger result, the least of the three principal strain coefficients is −2.5 pC/N.", "The electrons' and the atoms' parts largely cancel, so e and the figures that follow from it are rough.", "The remaining notes are on the crystal's structure and ground state.", "Another structure of this formula, one from Alexandria in space group Pmn2_1, lies 7 meV per atom below the crystal."]}, "run_times": {"this_property": ["r²SCAN+rVV10 finite-difference Γ-point phonons with their ground state (8 atoms, 96 k-points): 55 s on 16 vCPUs (AMD EPYC).", "r²SCAN DFPT permittivity and Born charges with their ground state (8 atoms, 96 k-points, 350-point k-mesh for the density and further k-points of its own for the field's response): 3.5 min on 4 vCPUs (AMD EPYC 9R45).", "r²SCAN+rVV10 single point with Berry-phase polarisation, 7 runs (8 atoms, 350 k-points): 83 s to 3.8 min each on 4 vCPUs, summing to 16 min.", "Together these used 91 vCPU-minutes."]}}